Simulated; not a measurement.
{"formula": "Ba3V4O13", "space_group": "C2/c", "property": "relaxed structure and ground state", "method": {"name": "r²SCAN", "program": "dft", "in_general": "The crystal is relaxed with density functional theory in a plane-wave PAW code, using r²SCAN, a meta-GGA functional, with spin. DFT starts from a learned potential's guess (PET-MAD or PET-OMat) where that lies near the starting structure, and from the starting structure too where the guess goes far. A few collinear magnetic orders are tried wherever a moment survives, and the relaxation keeps the starting symmetry unless such an order lowers it. All this is at 0 K, for perfectly ordered crystals, without zero-point energy, spin–orbit coupling, a Hubbard U or long-range dispersion forces."}, "values": {"volume_Å3_per_atom": 16.88, "density_g_per_cm3": 4.05, "formation_energy_eV_per_atom": -2.955, "cohesive_energy_eV_per_atom": 6.04, "band_gap_eV": 3.38, "least_direct_gap_eV": 3.43, "magnetic_order": "none"}, "structure": {"cell": {"a": 15.966, "b": 8.878, "c": 10.243, "beta": 111.6}, "sites": [["Ba", "4e", 0, 0.1001, 0.25], ["Ba", "8f", 0.2028, 0.1713, 0.6899], ["V", "8f", 0.0904, 0.1929, -0.0018], ["V", "8f", 0.1108, 0.4769, 0.3646], ["O", "4e", 0, 0.4228, 0.25], ["O", "8f", 0.0198, 0.1585, 0.5459], ["O", "8f", 0.1107, 0.3933, -0.0063], ["O", "8f", 0.1297, 0.096, 0.8914], ["O", "8f", 0.1438, 0.1379, 0.166], ["O", "8f", 0.162, 0.3188, 0.4357], ["O", "8f", 0.1668, 0.4517, 0.7725]], "relaxed_in": "r²SCAN", "starting_structure": "a measured one from the Crystallography Open Database", "before_relaxation": {"space_group": "C2/c", "cell": {"a": 16.1, "b": 8.947, "c": 10.173, "beta": 114.39}, "sites": [["Ba", "4e", 0, 0.1186, 0.25], ["Ba", "8f", 0.2056, 0.1639, 0.6982], ["V", "8f", 0.092, 0.1864, 0.0027], ["V", "8f", 0.1147, 0.4885, 0.3688], ["O", "4e", 0, 0.437, 0.25], ["O", "8f", 0.0202, 0.1669, 0.5463], ["O", "8f", 0.1273, 0.3801, 0.0062], ["O", "8f", 0.1277, 0.0811, 0.9004], ["O", "8f", 0.1455, 0.1336, 0.1771], ["O", "8f", 0.1645, 0.3283, 0.4408], ["O", "8f", 0.1674, 0.4442, 0.7731]]}}, "measured": ["Measured at an unlisted temperature: a = 16.100 Å, b = 8.947 Å, c = 10.173 Å and β = 114.39° (Gatehouse et al., Journal of Solid State Chemistry 71, 390, 1987; COD 1529972). The relaxed volume is 1.1% larger. In the measured cell, the relaxed fractional coordinates put every atom within 0.28 Å of its measured place."], "notes_on_the_results": {"notes": ["Relaxed Ba₃V₄O₁₃: space group C2/c, 40 atoms in the primitive cell, 16.88 Å³ per atom, 4.05 g/cm³", "Neighbours: Ba1 has 11 O at 2.68 to 3.23 Å. Ba2 has 9 O (8 at 2.75 to 2.90 and 1 at 3.55 Å) and 1 V at 3.48 Å [1 more O at 3.70 Å]. V1 and V2 have 4 O at 1.65 to 1.81 Å [VO₄ tetrahedron, angles 106 to 113°]. O1 has 2 V at 1.79 Å (149° apart) and 1 Ba at 2.87 Å. O2, O5 and O6 have 1 V at 1.65 to 1.69 Å and 3 Ba at 2.75 to 3.23 Å. O3 has 2 V at 1.75 and 1.81 Å (136° apart) and 1 Ba at 3.55 Å. O4 and O7 have 1 V at 1.65 to 1.68 Å and 2 Ba at 2.68 to 2.80 Å. The shortest V–V distance is 3.30 Å.", "DFT ends in this structure both from the starting structure and from a learned potential's guess.", "Formation energy: −2.955 eV per atom, from bcc Ba (space group Im-3m), bcc V (space group Im-3m) and O₂ molecules.", "Magnetism: no moments survive from a start with parallel spins.", "Band gap (r²SCAN): 3.38 eV, indirect, from the zone-boundary point k = (0, 0, 0.5) to the zone-boundary point k = (1, 0, 0). The least direct gap is 3.43 eV, at the zone-boundary point k = (0.5, 0.5, −0.5). Here k is in the reciprocal axes of the conventional cell."]}, "run_times": {"this_calculation": ["The learned potential PET-OMat, first guess at the structure, which DFT may not use (40 atoms): 14 s on 4 vCPUs (AMD EPYC).", "r²SCAN single point, 3 runs (40 atoms): from 33 s (18 k-points, spin-polarised) to 38 s (60 k-points) on 4 vCPUs, summing to 1.8 min.", "r²SCAN relaxation (40 atoms, 18 k-points, 9 steps): 4 s on one H100 GPU.", "r²SCAN relaxation (40 atoms, 12 k-points, 7 steps): 30 s on 4 vCPUs (AMD EPYC 9R45).", "r²SCAN single point with band energies (40 atoms, 18 k-points, bands at 46 k-points): 29 s on 16 vCPUs (AMD EPYC).", "r²SCAN single point with band energies (40 atoms, 18 k-points, bands at 32 k-points): 5 s on one H100 GPU.", "Together these used 18 vCPU-minutes and 9 s of an H100."]}}